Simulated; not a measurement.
{"formula": "Mg2Rh5AgB2", "space_group": "P4/mbm", "property": "plasma frequency and Fermi velocity", "method": {"name": "r²SCAN", "program": "The DFT code and BoltzTraP2 26.3.1", "known_error": "In our tests on 28 metals, its plasma frequencies missed the measured ones by 13% in the median and were mostly too high, most of all in the magnets Fe and FeSn, at 1.7 and 2.6 times the measured."}, "notes": ["BoltzTraP2 interpolated the bands from 1377 irreducible k-points. The sums over the Fermi surface are at 300 K, without spin–orbit coupling. The plasma frequency is Drude's, unscreened. All electrons are taken to have one mean free path λ, which isn't calculated. Correlations that make electrons heavier are left out."], "structure": {"cell": {"a": 9.547, "c": 2.921}, "sites": [["Mg", "4g", 0.1778, 0.6778, 0], ["Rh", "2c", 0, 0.5, 0.5], ["Rh", "8j", 0.0705, 0.2256, 0.5], ["Ag", "2a", 0, 0, 0], ["B", "4g", 0.3752, 0.8752, 0]], "relaxed_in": "r²SCAN", "starting_structure": "a calculated one from the Alexandria database"}, "values": {"plasma_frequency_eV": 4.54, "rms_fermi_velocity_1e5_m_per_s": 5.19, "resistivity_times_mean_free_path_1e-16_ohm_m2": 13.4, "lowest_plasma_frequency_eV": 2.46, "highest_plasma_frequency_eV": 7.06, "resistivity_times_mean_free_path_along_best_axis_1e-16_ohm_m2": 5.89, "resistivity_times_mean_free_path_along_worst_axis_1e-16_ohm_m2": 36.9}, "ground_state": {"method": "r²SCAN", "program": "dft", "energy_above_hull_meV_per_atom": 21, "magnetic_order": "none"}, "notes_on_the_results": {"notes": ["The plasma frequency is 2.46 eV in the ab plane and 7.06 along c, with a root mean square of 4.54. On their own k-mesh, these sums have 0.39 states per eV and atom at the Fermi level.", "The resistivity times λ is 36.9 × 10⁻¹⁶ Ω m² in the ab plane and 5.89 along c, with a harmonic mean of 13.4."]}, "run_times": {"this_property": ["r²SCAN single point with band energies, 10 runs (20 atoms, 162 k-points): from 16 s (bands at 96 k-points) to 75 s (bands at 320 k-points) on 16 vCPUs, summing to 7.4 min.", "BoltzTraP2, band interpolation and Boltzmann transport, 5 runs (20 atoms, 14 bands): from 3 s (45 irreducible k-points) to 18 s (1,377 irreducible k-points) on 4 vCPUs (AMD EPYC), summing to 36 s.", "Together these used 2.0 vCPU-hours."]}}